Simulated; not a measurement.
{"series": "the step H in the O vacancy → the vacancy + H on a nearby anion, in a cell of charge +1, at the O vacancy of amorphous HfO₂ in a stack of amorphous HfO₂ on monolayer MoS₂, by its depth at interface 1, monolayer MoS₂ under amorphous HfO₂", "what_changes": "its depth, and with it the local bonds and strain, which differ from site to site", "about": "These values are gathered from the members' own records, and the series may have further members that aren't given here. A pair of members is compared in the methods that have both. The methods disagree on it if two put it in opposite orders, each by more than any stated margin, and it's otherwise too close to tell if one is within that margin. Signs are counted likewise. A percentage is null where the mean size is within the margin. Agreement between methods doesn't show that they're right.", "quantities": [{"quantity": "the barrier from the start, in eV", "methods_and_checks": ["Plane-wave PAW DFT, with waves that fade out about a cutoff of 510 eV and end at 561, the one k-point (¼, ¼, ¼) and 0.01 eV of Gaussian smearing. A learned potential proposed each route, and r²SCAN and HSE06 each relaxed its ends and its elastic band, unless a member's note says otherwise. The other hybrids are single points on HSE06's path, and the other functionals on r²SCAN's. Each member has its own lowest route, so the partner atoms can differ, as well as what the series changes. A route has a start and an end. Each is this route's own local minimum, with the reactants or the products side by side, and their lowest form can lie well under it. In this stack r²SCAN has rVV10 and HSE06 has D3(BJ), and the others have no dispersion. Against 10 measured activation energies of H₂'s reaction with dangling bonds and of the H's loss, with zero-point terms, HSE06 was 0.35 eV off on average (16% of their size). That missed our marks, but beat predicting no change between like cases. The others' mean misses were: HISS 0.36 eV (17%), r²SCAN 0.39 eV (18%). At the Si and Ge of a channel, its barriers counted from H₂ in the gas were on average 0.33 eV too low (21%), and its energies to free an H atom 0.48 eV too high (18%). Some of the measured barriers count from H₂ dissolved in the oxide, which could move that first error by 0.1 eV (6%) either way. Those are all in Si, SiGe, SiC or SiO₂, and no other material's, passivant's or step's energy was checked."], "members": [{"member": "at a depth of 1.1 Å (O160, which was bonded to two Hf)", "note": "In HSE06 and r²SCAN an atom over 5 Å away moves by over 0.4 Å between the ends, so the energies may include a change in the stack itself. In r²SCAN the end lies under 0.03 eV below the top, and so is hardly a minimum. The two paths differ in whether Hf73–O141, Hf52–O143 and Hf89–O166 change, so some of the functionals' spread may come from that."}, {"member": "at a depth of 2.1 Å (O124, which was bonded to three Hf)", "note": "In HSE06 the program warned that the band's images may be in different electronic states. In HSE06 and r²SCAN an atom over 5 Å away moves by over 0.4 Å between the ends, so the energies may include a change in the stack itself. The two paths differ in whether Hf52–O143, Hf58–O159 and Hf63–O168 change, so some of the functionals' spread may come from that.", "HSE06": 2.55, "HISS": 2.74, "r²SCAN": 2.47}, {"member": "at a depth of 3.1 Å (O166, which was bonded to three Hf)", "note": "In r²SCAN another route's end, with the products placed otherwise, lies 0.40 eV under this one's, so the barrier from there is that much higher. The two paths differ in whether Hf52–O143 changes, so some of the functionals' spread may come from that.", "HSE06": 2.43, "HISS": 2.65, "r²SCAN": 2.46}, {"member": "at a depth of 6.1 Å (O159, which was bonded to three Hf)", "HSE06": 2.8, "HISS": 3.03, "r²SCAN": 2.76}]}, {"quantity": "the reverse barrier, in eV", "methods_and_checks": ["Plane-wave PAW DFT, with waves that fade out about a cutoff of 510 eV and end at 561, the one k-point (¼, ¼, ¼) and 0.01 eV of Gaussian smearing. A learned potential proposed each route, and r²SCAN and HSE06 each relaxed its ends and its elastic band, unless a member's note says otherwise. The other hybrids are single points on HSE06's path, and the other functionals on r²SCAN's. Each member has its own lowest route, so the partner atoms can differ, as well as what the series changes. A route has a start and an end. Each is this route's own local minimum, with the reactants or the products side by side, and their lowest form can lie well under it. In this stack r²SCAN has rVV10 and HSE06 has D3(BJ), and the others have no dispersion. Against 10 measured activation energies of H₂'s reaction with dangling bonds and of the H's loss, with zero-point terms, HSE06 was 0.35 eV off on average (16% of their size). That missed our marks, but beat predicting no change between like cases. The others' mean misses were: HISS 0.36 eV (17%), r²SCAN 0.39 eV (18%). At the Si and Ge of a channel, its barriers counted from H₂ in the gas were on average 0.33 eV too low (21%), and its energies to free an H atom 0.48 eV too high (18%). Some of the measured barriers count from H₂ dissolved in the oxide, which could move that first error by 0.1 eV (6%) either way. Those are all in Si, SiGe, SiC or SiO₂, and no other material's, passivant's or step's energy was checked."], "members": [{"member": "at a depth of 1.1 Å (O160, which was bonded to two Hf)", "note": "In HSE06 and r²SCAN an atom over 5 Å away moves by over 0.4 Å between the ends, so the energies may include a change in the stack itself. In r²SCAN the end lies under 0.03 eV below the top, and so is hardly a minimum. The two paths differ in whether Hf73–O141, Hf52–O143 and Hf89–O166 change, so some of the functionals' spread may come from that.", "HSE06": 0.14, "HISS": 0.28, "r²SCAN": 0.01}, {"member": "at a depth of 3.1 Å (O166, which was bonded to three Hf)", "note": "In r²SCAN another route's end, with the products placed otherwise, lies 0.40 eV under this one's, so the barrier from there is that much higher. The two paths differ in whether Hf52–O143 changes, so some of the functionals' spread may come from that.", "HSE06": 0.47, "HISS": 0.57}, {"member": "at a depth of 6.1 Å (O159, which was bonded to three Hf)", "HSE06": 0.29, "HISS": 0.36}], "agreement": {"margin": 0.05, "all methods": {"on_each_member's_sign": {"agree": 2, "disagree": 0, "too_close_to_tell": 1}, "on_each_pair's_order": {"agree": 3, "disagree": 0}}, "HISS against HSE06": {"on_each_member's_sign": {"agree": 3, "disagree": 0}, "on_each_pair's_order": {"agree": 3, "disagree": 0}, "mean_difference": 0.103, "mean_absolute_difference_as_percent_of_the_mean_size": 34.4, "mean_absolute_difference_in_changes_between_members_as_percent_of_their_mean_size": 21.2}}}, {"quantity": "the reaction energy, in eV", "methods_and_checks": ["Plane-wave PAW DFT, with waves that fade out about a cutoff of 510 eV and end at 561, the one k-point (¼, ¼, ¼) and 0.01 eV of Gaussian smearing. A learned potential proposed each route, and r²SCAN and HSE06 each relaxed its ends and its elastic band, unless a member's note says otherwise. The other hybrids are single points on HSE06's path, and the other functionals on r²SCAN's. Each member has its own lowest route, so the partner atoms can differ, as well as what the series changes. A route has a start and an end. Each is this route's own local minimum, with the reactants or the products side by side, and their lowest form can lie well under it. In this stack r²SCAN has rVV10 and HSE06 has D3(BJ), and the others have no dispersion. Against 10 measured activation energies of H₂'s reaction with dangling bonds and of the H's loss, with zero-point terms, HSE06 was 0.35 eV off on average (16% of their size). That missed our marks, but beat predicting no change between like cases. The others' mean misses were: HISS 0.36 eV (17%), r²SCAN 0.39 eV (18%). At the Si and Ge of a channel, its barriers counted from H₂ in the gas were on average 0.33 eV too low (21%), and its energies to free an H atom 0.48 eV too high (18%). Some of the measured barriers count from H₂ dissolved in the oxide, which could move that first error by 0.1 eV (6%) either way. Those are all in Si, SiGe, SiC or SiO₂, and no other material's, passivant's or step's energy was checked."], "members": [{"member": "at a depth of 1.1 Å (O160, which was bonded to two Hf)", "note": "In HSE06 and r²SCAN an atom over 5 Å away moves by over 0.4 Å between the ends, so the energies may include a change in the stack itself. In r²SCAN the end lies under 0.03 eV below the top, and so is hardly a minimum. The two paths differ in whether Hf73–O141, Hf52–O143 and Hf89–O166 change, so some of the functionals' spread may come from that."}, {"member": "at a depth of 3.1 Å (O166, which was bonded to three Hf)", "note": "In r²SCAN another route's end, with the products placed otherwise, lies 0.40 eV under this one's, so the barrier from there is that much higher. The two paths differ in whether Hf52–O143 changes, so some of the functionals' spread may come from that.", "HSE06": 1.96, "HISS": 2.07}, {"member": "at a depth of 6.1 Å (O159, which was bonded to three Hf)", "HSE06": 2.51, "HISS": 2.67}]}]}